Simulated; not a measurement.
{"formula": "YZnPO", "space_group": "R-3m", "property": "point defect", "of": {"defect": "V on Zn's site"}, "method": {"name": "HSE06 supercell at one k-point, with the atoms held where r²SCAN left them after a search in PBEsol, and corrected for its size", "program": "VASP 6.6.1, with our DFT code for the band gap and the permittivities, and pydefect 0.10.1 for the correction", "known_error": "Twelve levels of V to Ni in five semiconductors, none an oxide or halide, lay 0.2 eV too near the valence band on average and up to 0.75."}, "notes": ["Charges from +3 to −3 were calculated, in a supercell of 56 atoms whose images lie 10.3 Å apart. There, at one mean-value k-point, away from Γ, VASP relaxed 36 defect structures with PBEsol, and then, with r²SCAN, the best at each charge that the defect held. A relaxation stops, often at its first step in the second functional, once it is predicted to gain under 4 meV more in the first or 8 meV in the second, and that gain is counted. One that runs out of steps may have up to 50 meV left. The size correction (after Kumagai and Oba) uses a static permittivity of 16 to 21 by axis.", "Only the nearest neighbours are listed, so longer bonds may be left out.", "The remaining notes are on the crystal's structure and ground state.", "The gap in r²SCAN is typically 20 to 30% too narrow, by our tests."], "caution": "Some of these results are doubtful; see the notes after them.", "values": {"host_band_gap_eV": 2.04, "stable_charges": [1, 0, -1, -2], "transition_levels": [{"charges": "+1/0", "above_valence_band_eV": 0.7, "below_conduction_band_eV": 1.34}, {"charges": "0/-1", "above_valence_band_eV": 1.47, "below_conduction_band_eV": 0.58}, {"charges": "-1/-2", "above_valence_band_eV": 1.94, "below_conduction_band_eV": 0.1}]}, "structure": {"cell": {"a": 3.875, "c": 30.299}, "sites": [["Y", "6c", 0, 0, 0.1203], ["Zn", "6c", 0, 0, 0.3037], ["P", "6c", 0, 0, 0.3877], ["O", "6c", 0, 0, 0.1945]], "relaxed_in": "r²SCAN", "starting_structure": "a calculated one from the Materials Project"}, "ground_state": {"method": "r²SCAN", "program": "our DFT code", "energy_above_hull_meV_per_atom": 0, "magnetic_order": "none"}, "notes_on_the_results": {"notes": ["VASP then ran HSE06 on seven of the defect's structures and on the perfect cell, with the atoms held. Those are the states that were stable in r²SCAN or might become so, with any other spin that lay lowest in PBEsol but that neither of the two could hold, and the hybrid hasn't tested any other charge. The valence-band top is the perfect cell's highest level, moved by r²SCAN's step from its k-point to the true top, and the gap of 2.0 eV is HSE06's by our DFT code.", "As the Fermi level rises through the gap, the defect's charge goes from +1 to 0, then −1, then −2. (+1/0) lies 0.70 eV above the valence-band top and 1.34 eV below the conduction-band bottom. (0/−1) lies 1.47 eV above the valence-band top and 0.58 eV below the conduction-band bottom. (−1/−2) lies 1.94 eV above the valence-band top and 0.10 eV below the conduction-band bottom.", "Counting from the valence-band top, the study from r²SCAN's energies, in the same gap, has (+2/+1) at 0.00 eV; (+1/0) at 0.81 eV; (0/−1) at 1.46 eV; (−1/−2) at 1.80 eV.", "At a charge of +1, with two unpaired electrons and 91% of the atoms' spin on one V, it has 4 P at 2.34 to 2.40 Å and 3 Zn at 2.87 to 2.90 Å, where Zn had 4 P at 2.36 to 2.54 Å and 3 Zn at 2.87 Å. At a charge of 0, with three unpaired electrons and 89% of the atoms' spin on one V, it has 4 P at 2.40 Å and 3 Zn at 2.82 Å, where Zn had 4 P at 2.36 to 2.54 Å and 3 Zn at 2.87 Å. At a charge of −1, with four unpaired electrons and 84% of the atoms' spin on one V, it has 4 P at 2.42 to 2.49 Å and 3 Zn at 2.74 to 2.78 Å, where Zn had 4 P at 2.36 to 2.54 Å and 3 Zn at 2.87 Å. At a charge of −2, with five unpaired electrons and 77% of the atoms' spin on one V, it has 4 P at 2.44 to 2.52 Å and 3 Zn at 2.72 Å, where Zn had 4 P at 2.36 to 2.54 Å and 3 Zn at 2.87 Å.", "Where V has a partly filled d or f shell, its levels are less sure, since its structures and spins come from semilocal functionals, and a hybrid too can misplace such a shell. That near the conduction-band bottom, and at so high a charge, (−1/−2) may not lie in the gap at all, given the error of the correction for the cell's size.", "The remaining notes are on the crystal's structure and ground state.", "Learned potentials relaxed some other structures of this formula and put them higher, and DFT didn't calculate them, so one may still be lower."]}, "run_times": {"this_property": ["Our DFT code, r²SCAN single point (8 atoms, 100 k-points): 6 s on 4 vCPUs (AMD EPYC).", "Our DFT code, HSE06 single point with band energies (8 atoms, 100 k-points, bands at 2 k-points): 32 s on 16 vCPUs (AMD EPYC).", "Our DFT code, r²SCAN single point with band energies (8 atoms, 169 k-points, bands at 4 k-points): 7 s on 4 vCPUs (AMD EPYC).", "Our DFT code, r²SCAN DFPT Γ-point phonons, permittivity and Born charges with their ground state (8 atoms, 121 k-points, further k-points of its own for the field's response): 25 s on 16 vCPUs (AMD EPYC).", "pydefect, finite-size charge corrections, 46 runs: 2 to 3 s each on 4 vCPUs (AMD EPYC), summing to 2.1 min.", "Its runs, timed or not, include those on the perfect crystal, and the semilocal search for the defect's structures."]}}